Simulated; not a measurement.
{"formula": "Sc2SeS2", "space_group": "Immm", "property": "Bader charges", "method": {"name": "r²SCAN, with Bader's analysis of the density", "program": "our DFT code", "known_error": "In our tests on over 100 crystals, our DFT code's and VASP's mean charges of an element differed by 0.01 e in the median, and by about 0.3 e at most, in perchlorates, where our DFT code's match a calculation with all the electrons."}, "notes": ["A Bader charge is not an oxidation state: in a salt it's usually smaller, and in an alloy it also counts how the atoms share the space.", "Our own script averages the atoms' charges, and gives any maximum of the density on a bond between two like atoms of a non-metal or metalloid to those atoms.", "The remaining notes are on the crystal's structure and ground state.", "The gap in r²SCAN is typically 20 to 30% too narrow, by our tests."], "structure": {"cell": {"a": 3.765, "b": 5.112, "c": 11.86}, "sites": [["Sc", "4i", 0, 0, 0.1631], ["Se", "2b", 0, 0.5, 0.5], ["S", "4j", 0.5, 0, 0.3098]], "relaxed_in": "r²SCAN", "starting_structure": "a calculated one, made by putting other elements into a structure from the Materials Project or the Crystallography Open Database and relaxing it with the learned potential PET-OMat"}, "values": {"mean_charges_e": {"Sc": 1.86, "Se": -1.22, "S": -1.25}, "mean_basin_volumes_Å3": {"Sc": 10.3, "Se": 35.8, "S": 28.9}}, "ground_state": {"method": "r²SCAN", "program": "our DFT code", "energy_above_hull_meV_per_atom": 13, "magnetic_order": "none"}, "run_times": {"this_property": ["Our DFT code, r²SCAN single point with Bader charges (5 atoms, 320 k-points): 8 s on 4 vCPUs (AMD EPYC)."]}}